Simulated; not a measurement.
{"formula": "LiPuClF4", "space_group": "C2/m", "property": "effective masses", "method": {"name": "r²SCAN without spin–orbit coupling or phonons, as the bare bands' conductivity masses, averaged over each edge's carriers at 300 K", "program": "The DFT code and BoltzTraP2 26.3.1"}, "notes": ["A carrier's mass is the harmonic mean over directions.", "The distance to the next band is the least at one k-point, among the states within 0.1 eV of the edge.", "The moments are held in their order, which a real crystal may have lost at 300 K. Another order, even of nearly the same energy, can halve or double a heavy mass.", "Values are capped at 50 mₑ. A heavier mass is only rough, and the interpolation's noise can make it far too light.", "In reality an actinide's 5f bands are much changed by spin–orbit coupling and by correlation, which are left out, so the figures for any edge that is made of them are only a rough guide.", "The remaining notes are on the crystal's structure and ground state.", "A partly filled 5f shell has several states in r²SCAN, and a calculation can end in one that is up to 0.1 eV per atom above the lowest, with another gap and another ranking of the magnetic orders.", "r²SCAN puts the filled 5f levels of plutonium too high and the empty ones too low, so the real gap may be much wider than r²SCAN's, as it was by 1.5 to 2 eV in our tests of three dioxides.", "With spin–orbit coupling a gap in r²SCAN is usually too narrow, so it needn't be nearer the real one than the gap without.", "r²SCAN can choose the wrong magnetic order, or give one to a crystal that really has none."], "caution": "Some of these results are doubtful; see the notes after them.", "structure": {"cell": {"a": 10.179, "b": 7.107, "c": 6.877, "beta": 106.91}, "sites": [["Li", "4i", 0.1336, 0, 0.2799], ["Pu", "4i", 0.2677, 0, 0.8785], ["Cl", "4i", 0.491, 0, 0.228], ["F", "4i", 0.0523, 0, 0.8171], ["F", "4i", 0.2055, 0, 0.5556], ["F", "8j", 0.208, 0.186, 0.1416]], "relaxed_in": "r²SCAN", "starting_structure": "a calculated one from the Alexandria database"}, "values": {"electron_mass_mₑ": "over 50", "electron_masses_by_direction_mₑ": {"along b": "over 50", "at 5° from [10−1]": "over 50", "at 23° from the normal to the ab plane": "over 50"}, "electron_density_of_states_mass_mₑ": 26, "effective_density_of_conduction_states_at_300_K_per_cm3": 3.4e+21, "distance_to_the_next_conduction_band_of_its_spin_eV": 0.05, "hole_mass_mₑ": 13, "hole_masses_by_direction_mₑ": {"along b": 8.9, "at 6° from c": 10, "at 6° from the normal to the bc plane": 44}, "hole_density_of_states_mass_mₑ": 16, "effective_density_of_valence_states_at_300_K_per_cm3": 1.5e+21, "distance_to_the_next_valence_band_of_its_spin_eV": 0.0}, "ground_state": {"method": "r²SCAN", "program": "dft", "energy_above_hull_meV_per_atom": 9, "magnetic_order": "antiferromagnetic"}, "notes_on_the_results": {"notes": ["Electrons: 160 mₑ along b, 910 at 5° from [10−1] and 1600 at 23° from the normal to the ab plane, with a harmonic mean of 380. Their density-of-states mass, with all bands and valleys, is 26.4 mₑ. At the edge's own wavevector, the next band of its spin lies 0.09 eV higher. Among the states within 0.1 eV of the edge, that vertical distance falls to about 0.05 eV.", "The gap of these bands, 1.70 eV, is well under HSE06's, 2.85, so their edges may be other states than the real ones, or have other shapes.", "The magnetic cell is twice as large as the crystal's primitive cell. That folds the bands, so the next band can be the same one, brought from another wavevector.", "The remaining notes are on the crystal's structure and ground state.", "The ground state's moments on plutonium are the spins alone, without the orbital moments that spin–orbit coupling brings. The real moments on plutonium, and their order, may be quite different, or they may vanish."], "on_the_method": {"known_error": "We have no test on magnets or on bands as narrow as its electrons' and holes', whose masses depend strongly on the functional, and whose real carriers often hop as small polarons."}}, "run_times": {"this_property": ["r²SCAN single point with band energies, 7 runs (28 atoms, 90 k-points, spin-polarised): from 1.7 min (bands at 39 k-points) to 4.9 min (bands at 226 k-points) on 16 vCPUs (Intel Xeon), summing to 21 min.", "BoltzTraP2, band interpolation and Boltzmann transport (28 atoms, 26 bands, 238 irreducible k-points): 11 s on 4 vCPUs (AMD EPYC).", "Together these used 5.6 vCPU-hours."]}}